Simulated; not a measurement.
{"formula": "Ho3(SeO3)4F", "space_group": "P6_3mc", "property": "phonon spectrum", "method": {"name": "harmonic phonons by finite displacements in r²SCAN", "program": "Our DFT code for the forces and phonopy 4.13 for the interpolation, with our own scripts for the force constants and sums", "known_error": "In our tests of r²SCAN, 11 of 136 crystals with a measured structure had an imaginary mode, and in 7 crystals whose lowest mode was at 20i to 73i cm⁻¹, VASP's lay within 9 cm⁻¹ of it."}, "notes": ["The force constants are from frozen waves at 4 distinct wavevectors, on a superlattice that is at least 13 Å across.", "The LO–TO splitting is from Born charges and ε∞ found by perturbation theory in our DFT code with r²SCAN.", "The optical frequencies at Γ are without the shift of the longitudinal modes.", "The zone's boundary is listed only where a wave doubles the cell.", "The dispersion's lines are in the reciprocal axes of the conventional cell, and run from Γ up to the wave that doubles the primitive cell. A point with * is interpolated, which is least sure for the lowest branches, and can make a real mode imaginary. At ζ = 0 the longitudinal modes have their shift for that direction. Only the lowest and the highest modes are listed, and … stands for the rest.", "A negative frequency is an imaginary one.", "Our tests of these vibrations against measurement had no crystal with a partly filled 4f shell in the core.", "The remaining notes are on the crystal's structure and ground state.", "Ho is calculated as trivalent, with its 4f electrons held in the core, so their moment and levels are left out. Its PAW file is pslibrary's, regenerated with an added f projector that was set by agreement with VASP.", "The gap in r²SCAN is usually too narrow, but the 4f levels that are left out, above all Pr's and Tb's, can really lie inside a wide gap, and make the real one narrower still."], "caution": "Some of these results are doubtful; see the notes after them.", "values": {"has_imaginary_modes": null, "highest_frequency_cm-1": 895, "optical_frequencies_at_gamma_cm-1": [-6, 49, 62, 62, 71, 71, 89, 89, 90, 90, 96, 101, 102, 102, 112, 112, 113, 128, 128, 129, 136, 136, 137, 137, 137, 140, 144, 151, 151, 157, 157, 158, 164, 168, 168, 170, 177, 183, 185, 185, 196, 199, 209, 209, 213, 213, 217, 218, 218, 218, 219, 219, 224, 242, 243, 243, 257, 260, 276, 280, 280, 289, 289, 305, 305, 329, 329, 337, 337, 351, 351, 354, 354, 355, 375, 384, 384, 389, 389, 419, 444, 444, 446, 450, 450, 470, 470, 483, 484, 494, 498, 498, 513, 701, 701, 704, 704, 738, 738, 746, 749, 750, 753, 753, 775, 798, 798, 830, 830, 836, 836, 864, 864, 875, 875, 875, 888], "highest_longitudinal_frequency_at_gamma_cm-1": 895, "frequencies_at_zone_boundary_cm-1": {"M": [7, 36, 44, 53, 59, 64, 66, 68, 71, 71, 84, 92, 98, 99, 105, 107, 111, 111, 116, 120, 125, 129, 133, 133, 141, 141, 143, 145, 149, 149, 150, 154, 158, 159, 161, 162, 166, 167, 172, 174, 175, 191, 194, 194, 198, 205, 207, 207, 209, 210, 214, 217, 222, 222, 223, 228, 230, 245, 249, 254, 257, 264, 287, 291, 294, 297, 299, 303, 331, 337, 337, 337, 353, 356, 357, 365, 369, 370, 372, 381, 384, 386, 426, 429, 446, 447, 458, 461, 476, 480, 484, 485, 490, 492, 504, 509, 701, 706, 715, 721, 737, 742, 743, 752, 755, 756, 768, 772, 796, 820, 825, 838, 843, 856, 857, 864, 872, 874, 883, 884], "L": [46, 46, 54, 54, 66, 66, 83, 83, 86, 86, 93, 93, 94, 94, 104, 104, 106, 106, 117, 117, 118, 118, 129, 129, 139, 139, 142, 142, 151, 151, 154, 154, 162, 162, 162, 162, 175, 175, 176, 176, 181, 181, 197, 197, 202, 202, 204, 204, 207, 207, 212, 212, 223, 223, 229, 229, 239, 239, 240, 240, 258, 258, 274, 274, 295, 295, 297, 297, 334, 334, 335, 335, 361, 361, 362, 362, 369, 369, 378, 378, 385, 385, 430, 430, 448, 448, 452, 452, 479, 479, 483, 483, 495, 495, 512, 512, 704, 704, 716, 716, 739, 739, 750, 750, 757, 757, 772, 772, 810, 810, 818, 818, 844, 844, 863, 863, 871, 871, 878, 878], "A": [50, 50, 50, 50, 63, 63, 82, 82, 83, 83, 83, 83, 96, 96, 101, 101, 101, 101, 108, 108, 108, 108, 125, 125, 140, 140, 140, 140, 147, 147, 151, 151, 158, 158, 158, 158, 179, 179, 185, 185, 185, 185, 196, 196, 196, 196, 205, 205, 217, 217, 217, 217, 220, 220, 229, 229, 239, 239, 262, 262, 262, 262, 265, 265, 293, 293, 293, 293, 335, 335, 335, 335, 358, 358, 358, 358, 376, 376, 382, 382, 382, 382, 434, 434, 446, 446, 446, 446, 485, 485, 485, 485, 485, 485, 520, 520, 704, 704, 704, 704, 746, 746, 746, 746, 748, 748, 779, 779, 818, 818, 818, 818, 836, 836, 864, 864, 864, 864, 885, 885]}, "dispersion_cm-1": {"(ζ, 0, 0)": {"ζ = 0": [-6, 0, 0, 0, 49, 62, 62, 71, 71, 89, 89, 90, 91, 96, 101, 102, 102, 112, 112, 113, 128, "…", 864, 870, 875, 875, 875, 888], "ζ = 1/4*": [-3, 22, 28, 38, 58, 60, 63, 71, 73, 81, 85, 92, 95, 97, 103, "…", 867, 873, 875, 879, 887], "ζ = 1/2": [7, 36, 44, 53, 59, 64, 66, 68, 71, 71, 84, 92, 98, 99, 105, "…", 864, 872, 874, 883, 884]}, "(ζ, ζ, 0)": {"ζ = 0": [-6, 0, 0, 0, 49, 62, 62, 71, 71, 89, 89, 90, 91, 96, 101, 102, 102, 112, 112, 113, 128, "…", 864, 870, 875, 875, 875, 888], "ζ = 1/3*": [35, 35, 46, 46, 58, 60, 72, 72, 73, 73, 89, 89, 99, 102, 104, 104, 106, 116, 116, 125, 125, 129, 129, "…", 859, 859, 865, 865, 879, 882, 882], "ζ = 1/2": [7, 36, 44, 53, 59, 64, 66, 68, 71, 71, 84, 92, 98, 99, 105, "…", 864, 872, 874, 883, 884]}, "(0, 0, ζ)": {"ζ = 0": [-6, 0, 0, 0, 49, 62, 62, 71, 71, 89, 89, 90, 90, 96, 101, 102, 102, 112, 112, 113, 128, 128, 133, 136, 136, "…", 841, 864, 864, 875, 875, 875, 895], "ζ = 1/4*": [29, 29, 35, 52, 54, 57, 57, 81, 81, 86, 86, 89, 89, 96, 101, 102, 102, 105, 110, 110, 123, 123, 130, "…", 839, 864, 864, 869, 869, 878, 892], "ζ = 1/2": [50, 50, 50, 50, 63, 63, 82, 82, 83, 83, 83, 83, 96, 96, 101, 101, 101, 101, 108, 108, 108, 108, 125, 125, 140, 140, 140, 140, 147, 147, 151, 151, 158, 158, 158, 158, 179, 179, 185, 185, 185, 185, 196, 196, 196, 196, "…", 779, 779, 818, 818, 818, 818, 836, 836, 864, 864, 864, 864, 885, 885]}}, "density_of_states": {"bin_width_cm-1": 50, "percent_of_modes": [3, 9, 13, 12, 12, 7, 4, 8, 3, 7, 2, 0, 0, 0, 6, 4, 4, 5], "percent_imaginary": "<0.1"}, "mean_frequency_cm-1": null, "zero_point_energy_meV_per_atom": null, "vibrational_entropy_J_per_K_mol_atoms": null, "isochoric_heat_capacity_J_per_K_mol_atoms": null}, "structure": {"cell": {"a": 10.316, "c": 6.732}, "sites": [["Ho", "6c", 0.4616, 0.5384, 0], ["Se", "2b", "1/3", "2/3", 0.4367], ["Se", "6c", 0.1551, 0.8449, 0.7702], ["O", "6c", 0.1843, 0.8157, 0.0103], ["O", "6c", 0.4188, 0.5812, 0.3223], ["O", "12d", 0.0809, 0.4163, 0.6967], ["F", "2b", "1/3", "2/3", 0.9509]], "relaxed_in": "r²SCAN", "starting_structure": "a calculated one from the Materials Project"}, "ground_state": {"method": "r²SCAN", "program": "our DFT code", "energy_above_hull_meV_per_atom": 0, "magnetic_order_without_4f_moments": "none"}, "notes_on_the_results": {"notes": ["It isn't settled whether any mode is imaginary. The lowest calculated mode is 6i cm⁻¹ at Γ. That mode's stiffness is within the calculation's noise of zero. It has 41% of its kinetic energy on Ho, 36% on Se and 23% on O, and moves the atoms mostly perpendicular to c.", "The sums over the modes don't count as values, since they need every mode to be real, which is in doubt. With every imaginary mode taken as a real one of the same size, the sums over the zone give a mean frequency of 349 cm⁻¹, a zero-point energy of 64.9 meV per atom, and at 298 K an entropy of 22.7 and a heat capacity of 19.2 J/(K·mol of atoms). The lowest gap in the spectrum runs from 309 to 329 cm⁻¹."]}, "run_times": {"this_property": ["Our DFT code, r²SCAN single point (40 atoms, 48 k-points): 75 s on 4 vCPUs (AMD EPYC).", "Our DFT code, r²SCAN single point, 105 runs: from 27 s (40 atoms, 48 k-points) to 1.8 min (80 atoms, 24 k-points) on 16 vCPUs (AMD EPYC), summing to 2.0 h.", "Our DFT code, r²SCAN DFPT permittivity and Born charges with their ground state (40 atoms, 36 k-points): 7.4 min on 16 vCPUs (AMD EPYC).", "phonopy, phonon spectrum and thermal properties from given force constants (40 atoms): 11 s on 4 vCPUs (AMD EPYC).", "phonopy, phonon density of states from given force constants (40 atoms): 6 s on 4 vCPUs (AMD EPYC).", "phonopy, phonon dispersion from given force constants (40 atoms): 3 s on 4 vCPUs (AMD EPYC).", "Together these used 33 vCPU-hours."]}}